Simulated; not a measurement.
{"property": "adsorption energy beyond DFT", "adsorbate": "HfCl4", "adsorbate_name": "hafnium tetrachloride", "adsorbate_formula": "Cl4Hf", "surface": "bare Cu(100)", "series": ["Adsorption of the compounds MCl4 on bare Cu(100), changing the central atom M", "Adsorption of HfCl4 on bare Cu, changing the face"], "definition": "The energy of the slab with one adsorbate, less those of the relaxed clean slab and the free adsorbate, so that a negative one means binding. It has no zero-point, thermal or spin–orbit term.", "slab": "The slab was cut from the bulk crystal, with 4 atomic layers. The lowest 2 are held at the bulk's places. Its cell has 64 Cu, and one adsorbate on one side, which is 0.99 per nm².", "structures": "A value beyond DFT is from single points on r²SCAN+rVV10's lattice and structures, and not at its own minimum. The structure with the adsorbate is the lowest found in which it stays whole, from poses that learned potentials proposed. Its Hf is bonded to 5 Cu of the surface; 4 of its Cl are each bonded to 1 Cu of the surface.", "methods": {"RPA": "Exact exchange and the RPA's correlation on PBEsol's orbitals, with PAW, cutoffs of 570 eV for the orbitals and 200 eV for the response, and the DFT code's own corrections for that cutoff and for the mesh. It takes the whole slab, without spin, in a cell 20 Å high, with a shifted 2×2 mesh, and the free adsorbate in a box. The slab has Fermi–Dirac smearing of 0.1 eV.", "the functionals": "Plane-wave PAW DFT, with a dipole correction and Gaussian smearing of 0.2 eV, extrapolated to none. r²SCAN+rVV10 relaxed the slabs at a cutoff of 570 eV with a shifted 2×2 mesh, and their energies are single points with a shifted 4×4 mesh. rev-vdW-DF2 and vdW-DF2 each relaxed the lowest structure and its references again, with no search of its own (so a looser form may be lower in it) and with the slab scaled to its own lattice, at 510 eV (570 for vdW-DF2). The free adsorbate is in a box, at Γ with 0.01 eV of smearing. The DFT code's cutoffs are the middle of a smooth edge, and its single points have its search for lower electronic states. The slab's runs have no spin."}, "known_errors": {"beyond DFT": "This sort of face and adsorbate is unchecked against measurements. Against 16 measured energies of NH₃ and small organic molecules on Cu, Ag, Au and Pt, RPA erred by 0.12 eV (18%) on average, and missed our marks for changes between like cases; r²SCAN+rVV10 erred by 0.22 eV (31%) in the same cases. In tests of convergence alone, a finer mesh or a higher response cutoff moved the RPA by 0.01 eV (1%) on average.", "the functionals": "Against 16 measured energies of NH₃ and small organic molecules on Cu, Ag, Au and Pt, r²SCAN+rVV10 failed our check. It missed them by 0.22 eV on average (31% of their mean), always binding too strongly, and changes between like cases by 0.22 eV (42%). The other methods' errors in the energies were 11% in rev-vdW-DF2, 34% in vdW-DF2 and 55% in RPBE (4 cases). None of those adsorbates had Cl or Hf. Against the RPA on its own structures, on Cu, Ru, Mo and TiN, r²SCAN+rVV10 bound molecules more strongly by 0.42 eV on average (44%, in 38 cases), and atoms and radicals by 0.45 eV (12%, in 17). rev-vdW-DF2 did so by 21% and 13%. In 70 random cases, two searches that were at least as thorough as this one differed by over 0.05 eV in five (by up to 1.2 eV, or about 50%), and in a sixth only one of them found a minimum with the molecule whole. So a lower structure is missed in a few per cent or more. In 25 cases, 1.3 to 2 times the area moved the energy by 0.02 eV on average (1%), and 0.19 at most. On ten metallic faces two more held layers moved CO's and O's energies by 0.06 eV on average (2%), and by 0.13 at most."}, "adsorption_energy_eV": {"RPA": -1.15, "r²SCAN+rVV10": -1.71, "rev-vdW-DF2": -1.14, "vdW-DF2": -0.37}, "agreement": "All the methods agree on the sign.", "structure": {"about": "In Å, from the slab's nearest atom, with z along the outward normal.", "cell_ang": [[10.07, 0.0, 0.0], [0.0, 10.07, 0.0], [0.0, 0.0, 26.0]], "adsorbate": ["Hf 0.00 2.48 2.03", "Cl 0.00 0.06 2.42", "Cl 0.00 4.90 2.42", "Cl 2.42 2.48 2.42", "Cl -2.42 2.48 2.42"], "nearest_atoms_of_the_slab": ["Cu 0.00 0.00 0.00", "Cu 2.48 2.48 0.00", "Cu 0.00 2.48 -0.39", "Cu -2.48 2.48 0.00", "Cu 0.00 4.96 0.00", "Cu 2.54 -0.06 -0.12", "Cu 2.54 5.03 -0.12", "Cu -2.54 -0.06 -0.12", "Cu -2.54 5.03 -0.12", "Cu 0.00 -2.55 -0.12", "Cu 5.03 2.48 -0.12"]}, "run_times": ["the RPA on PBEsol's orbitals, in the DFT code (69 atoms): 122 s on one H200.", "the RPA on PBEsol's orbitals, in the DFT code (64 atoms): 127 s on one H100.", "the RPA on PBEsol's orbitals, for the free adsorbate, in the DFT code (5 atoms): 23 s on one H100."]}